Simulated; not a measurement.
{"formula": "Mn3Co", "space_group": "I4/mmm", "property": "surface energy and work function", "of": {"face": "(1 0 1)", "terminations": ["Mn, with Co at 0.49 Å, Mn at 0.96 Å and Co at 1.44 Å beneath it as cut", "Mn, with Mn at 0.50 Å, Mn at 1.00 Å, Mn at 1.46 Å and Co at 1.95 Å beneath it as cut"]}, "method": {"name": "r²SCAN on a slab", "program": "dft", "known_error": "In our r²SCAN tests on four faces of Fe and Ni, work functions were 0.25 to 1.0 eV too low, and Fe's mean surface energy matched measurement; other magnets' are untested."}, "notes": ["The slab was started in the crystal's magnetic order, and no other was tried at the face.", "The surface stress is rough: in our test on one face of a metal, it went from 0.8 to 1.9 N/m with the mesh and the thickness.", "The moments are sizes, for each element's outermost atoms, however deep those lie. Each is within a sphere whose radius is about 0.4 of its atom's shortest bond, so a change in that bond at the face changes the value by that alone.", "The cut breaks 37.1 Mn–Mn (2.53 to 2.85 Å) and 29.7 Mn–Co (2.56 to 2.86 Å) bonds per nm², for the two new faces together.", "The slab's two sides differ, so its energy and stress are their means, and any pair of numbers is in the order of the terminations.", "The slab is bare and stoichiometric. A learned potential (PET-OMat) chose its cut and starting positions, from which r²SCAN relaxed it, with its middle held. A reconstruction may have been missed, and no other thickness was tried.", "The remaining notes are on the crystal's structure and ground state.", "r²SCAN puts the magnetic metals Cr, Fe and Co too low in energy beside many of their compounds, so one that has been made can seem unstable, most of all where that element is among its competing phases.", "r²SCAN can give a metal moments that are too large, or that the real one lacks, and can choose the wrong order.", "r²SCAN's large moments on Mn made several metals' volumes over 5% too large in our tests."], "caution": "The crystal's structure or ground state is in some doubt; see the notes after the results.", "structure": {"cell": {"a": 4.038, "c": 12.724}, "sites": [["Mn", "4c", 0, 0.5, 0], ["Mn", "4d", 0, 0.5, 0.25], ["Mn", "4e", 0, 0, 0.1302], ["Co", "4e", 0, 0, 0.3769]], "relaxed_in": "r²SCAN", "starting_structure": "a calculated one from the Alexandria database", "slab": {"atoms": 32, "thickness_A": 15.4, "surface_cell": {"a": 4.04, "b": 6.97, "gamma": 106.8}}}, "values": {"mean_surface_energy_J_per_m2": 2.16, "work_function_eV": [3.74, 3.94], "mean_tensile_surface_stress_averaged_over_directions_N_per_m": 1.5, "outer_atoms_move_out_from_slab_middle_A": [{"Mn": -0.03}, {"Mn": -0.07}], "moment_within_spheres_of_topmost_atoms_μB": [{"Mn": 3.92, "Co": 1.77}, {"Mn": 4.11, "Co": 1.49}], "their_moment_within_spheres_in_the_crystal_μB": [{"Mn": 3.44, "Co": 1.6}, {"Mn": 3.51, "Co": 1.6}]}, "ground_state": {"method": "r²SCAN", "program": "dft", "energy_above_hull_meV_per_atom": 71, "magnetic_order": "ferrimagnetic"}, "notes_on_the_results": {"notes": ["Another cut of this face gives 2.2 J/m², as the mean of its two sides.", "Another cut of this face gives 2.18 J/m².", "The remaining notes are on the crystal's structure and ground state.", "The crystal's relaxation moved far from the starting structure.", "Another structure of this formula, one from the Materials Project in space group Cmcm, lies 7 meV per atom below the crystal."]}, "run_times": {"this_property": ["The learned potential PET-OMat, first guess at the structure, which DFT may not use (8 atoms): 9 s on 4 vCPUs (Intel Xeon).", "The learned potential PET-OMat, screening and relaxations of candidate slabs, 3 runs (at most 96 atoms): from 26 s (1 face) to 98 s (14 faces) on 16 vCPUs, summing to 2.8 min.", "r²SCAN relaxation in a fixed cell, 6 runs (spin-polarised, cell with vacuum): from 49 s (16 atoms, 81 k-points, 5 steps) to 8.1 min (64 atoms, 27 k-points, 10 steps) on 16 vCPUs (Intel Xeon), summing to 28 min.", "r²SCAN single point, 10 runs (spin-polarised): from 50 s (16 atoms, 196 k-points, cell with vacuum) to 6.6 min (64 atoms, 70 k-points, cell with vacuum) on 16 vCPUs (Intel Xeon), summing to 30 min.", "Together these used 16 vCPU-hours.", "These runs were for 6 cuts of its faces together."]}}